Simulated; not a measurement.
{"formula": "GeO2N", "space_group": "Pm", "property": "second-order optical susceptibility", "method": {"name": "r²SCAN perturbation theory to third order, for the electrons at low frequency with the ions held, on the structure from r²SCAN+rVV10", "program": "The DFT code, with our own scripts for the figures over directions", "known_error": "In our tests on 17 crystals with gaps over 1.5 eV in r²SCAN, a main entry was typically 15% from the one measured with infrared light and at worst 3 times it, in NaNO₂, and small entries were far rougher."}, "notes": ["The response has local fields but no excitons, and keeps r²SCAN's own gap, which is about 4.2 eV on its k-mesh, though a mesh can miss the band edges.", "d is half of χ⁽²⁾, in Voigt's notation with x along a, y along b and z normal to both. Symmetry, and Kleinman's at low frequency, gives the entries that aren't listed, and all change sign in the inverted crystal.", "A powder's d is Kurtz and Perry's root mean square over orientations, which ignores phase matching. The largest d is a size, without its sign.", "Miller's ratio is the powder's d over the cube of the mean linear susceptibility.", "The remaining notes are on the crystal's structure and ground state.", "The gap in r²SCAN+rVV10 is typically 20 to 30% too narrow, by our tests."], "structure": {"cell": {"a": 4.896, "b": 2.972, "c": 8.047, "beta": 104.69}, "sites": [["Ge", "1a", 0, 0, 0], ["Ge", "1a", 0.3954, 0, 0.748], ["O", "1a", 0.0652, 0, 0.7953], ["O", "1a", 0.6303, 0, 0.9533], ["O", "1b", 0.1224, 0.5, 0.1113], ["O", "1b", 0.4326, 0.5, 0.6385], ["N", "1a", 0.6485, 0, 0.3488], ["N", "1a", 0.8746, 0, 0.4114]], "relaxed_in": "r²SCAN+rVV10", "starting_structure": "a calculated one from the Alexandria database"}, "values": {"powder_d_pm_per_V": 0.59, "largest_d_with_pump_and_harmonic_polarised_alike_pm_per_V": 1.43, "light_polarised_for_that_d": "along a", "d_pm_per_V": {"d11": -1.42, "d12": 0.37, "d13": 0.13, "d33": 0.07, "d31": -0.04, "d32": 0.03}, "refractive_indices_for_light_polarised": {"at θ = 8° from z and φ = 180° from x": 1.519, "at θ = 82° from z and φ = 0° from x": 1.632, "along b": 1.666}, "miller_ratio_pm_per_V": 0.15}, "ground_state": {"method": "r²SCAN+rVV10", "program": "dft", "energy_above_hull_meV_per_atom": 147, "magnetic_order": "none"}, "run_times": {"this_property": ["r²SCAN DFPT Raman tensors and χ⁽²⁾ with their ground state (8 atoms, 48 k-points, 180-point k-mesh for the density and further k-points of its own for the field's response): 37 s on 16 vCPUs (AMD EPYC)."]}}